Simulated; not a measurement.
{"title": "Selective deposition: a molecule's loss from a full layer of aniline on a disordered RuO₂ layer on Ru(0001), with 3.8 OH per nm² (a model of ruthenium's native oxide), by H₂ [hydrogen]", "notation": "A star marks what is bound to the surface. Where an atom or a bond is called the face's, it may be the layer's.", "scope": "Only a few sorts of loss were searched, and “the by-product” is whatever leaves the layer. The co-reactant has to react within the layer. Any that splits elsewhere on the metal and diffuses in is left out. No other isomer of what leaves was searched.", "series": [{"series": "Selective deposition: a molecule's loss from a layer of aniline on each surface, by H₂ [hydrogen]", "what_changes": "the surface"}, {"series": "Selective deposition: a molecule's loss from a layer of each inhibitor on a disordered RuO₂ layer on Ru(0001), with 3.8 OH per nm² (a model of ruthenium's native oxide), by H₂ [hydrogen]", "what_changes": "the inhibitor"}, {"series": "Selective deposition: a molecule's loss from a layer of aniline on a disordered RuO₂ layer on Ru(0001), with 3.8 OH per nm² (a model of ruthenium's native oxide), by each co-reactant", "what_changes": "the co-reactant"}], "method": {"slab": "The slab has 3 atomic layers of the metal, of which the lowest is held at the bulk's places, under 16 formula units of RuO₂ that a learned potential cooled from 1400 K. r²SCAN+rVV10 chose the places of three split water molecules, and then relaxed shaken forms and the potential's annealed ones, until 60 further shakes gained under 0.02 eV. It carries a layer of C₆H₆N from aniline, held by N–Ru bonds, in place of some of the face's OH (aniline + OH* → C₆H₆N* + H₂O), with 6 in the cell, or 3.8 per nm². Learned potentials proposed that packing, and it's full by our own criterion. For each sort of loss up to three molecules were tried, from the half that the potential finds better held (or the nearest pairs, for a disulfide), and the easiest is given. A weaker one may go sooner, and the last ones later. For this record DFT relaxed all but the 25 held atoms of the slab's 198 (Ru₉₁C₃₆H₃₆N₆O₂₉), in a periodic cell of 13.49 by 13.49 Å at 120° (1.57 nm²) that is 30 Å high.", "dft": "Plane-wave PAW DFT, with a cutoff of 540 eV (around which the plane waves fade out), the single k-point (0.25, 0.25), Gaussian smearing of 0.2 eV and a dipole correction. Each gas is one molecule in a box, at the same cutoff. Structures were converged on r²SCAN+rVV10's own forces, to 0.03 eV/Å unless a doubt says otherwise, by our optimiser, in which a learned potential only chooses the next point. Each energy is then a single point with a search for lower electronic states, magnetic ones included. The values in optB88-vdW, rev-vdW-DF2 and RPBE are such single points on r²SCAN+rVV10's structures, and not those methods' own minima or saddles. RPBE has no dispersion term, so can put a state that dispersion binds, as it does a large adsorbed molecule, far too high.", "search_for_poses": "The bound state is the lowest unreacted one that the searches for reactions met, so only places near the reacting sites were tried.", "search_for_reactions": "The sorts of reaction were chosen by rule, from the molecule's groups and the face's sites. Each was searched with the potential PET-MAD (PET-MAD-S 1.6, learned from r²SCAN without spin), with D3(BJ) added, from many docked starts at a few sites of each kind, by climbing from half-made bonds and by driving them. DFT followed the likeliest paths of the likeliest sorts, going by their tops and by how firmly their products are held. A product is its own path's, and a lower one may lie at another site. A saddle has a negative curvature in DFT, and was followed down on both sides. No barrier was searched for between the gas, the bound state and a path's own start. A lower path, or another reaction altogether, may exist.", "states": "All of these are r²SCAN+rVV10's, unless a key names another method. An atom's number is its place in the cell, and a bonded neighbour is any atom within about 1.3 times the sum of the covalent radii, which at a saddle can be a mere contact. Energies count from the surface before the step, with any arriving gas far away. An imaginary wavenumber is from DFT's curvature along a direction that the optimiser's model gave, so its size is a lower limit. Atoms' moments are Hirshfeld's. Where a molecule has no bound empty level, its LUMO is a state of its box. The dipole is the whole cell's, and is positive where its positive end is on top. Lists of vibrations hold the other atoms still, and so can give a smaller imaginary one. Positions are those of the molecule and the atoms that hold it, with the vacuum along +z."}, "known_errors": ["This method's transition states missed our check against measurements: r²SCAN+rVV10 put 18 of 19, mostly of small molecules on silicon and metals, lower against the gas than experiments do, and was off by 0.38 eV on average (76% of their mean size, or 3.7 decades in a rate at 250 °C), and rev-vdW-DF2 by 0.30 eV (59%). A second check judged r²SCAN+rVV10's mean errors by pass marks that we fixed beforehand. Its measurements are mostly of small molecules, and its desorptions mostly of weakly bound ones, near 200 K. The 55 free-energy barriers to desorption from metals were 22% off, mostly too high, which passes, but is no better than guessing one value for all (rev-vdW-DF2 was 30% off, mostly too low, and misses). Without Au and Ag r²SCAN+rVV10's error is 32%, which would miss. The 31 on bare oxides and graphite were 18% off, which passes (rev-vdW-DF2 was 29% off, and misses). The 20 prefactors of desorption were 1.5 decades off, mostly too high, which only just passes, but is no better than guessing one value for all. The 16 free-energy barriers to a first reaction on metals were 26% off, mostly too low, which misses (rev-vdW-DF2 was 26% off, mostly too low, and misses). The 14 free-energy barriers to a layer's decomposition on metals were 51% off, mostly too high, which misses, and is no better than guessing one value for all (rev-vdW-DF2 was 50% off, and misses). The worst was four times too high, in a perfect layer that left its fragments no free site, and 3 more layers gave no value. The 10 chances that a precursor reacts at a collision were 4.2 decades off, too high in 8, which misses, and is no better than guessing one value for all (rev-vdW-DF2 was 4.0 decades off, too high in 8, and misses). About half of those references are our estimates from the dose that saturates a face, whereas the calculation is for its best site. The 12 chances that H₂ or CH₄ reacts at a collision with a metal were 1.6 decades off, too high in 12, which passes (rev-vdW-DF2 was 1.0 decades off, too high in 10, and passes). The 43 full layers' densities were 27% off, which misses. On metals the outcome was right for 42 of 43 molecules that react on heating, and 18 of 27 that leave whole, which misses. Another 5 of its slowest cases hadn't ended. No rate was checked for a precursor of Mo, Ru or Hf, on a native oxide, or for any precursor on a layer.", "Outside the rates, energies are electronic ones, extrapolated to no smearing, with no zero-point, thermal or entropy terms and no spin–orbit coupling. They hold for this slab and coverage, and the slab's size wasn't varied for this case.", "The layer is one small, perfect patch, and its neighbours' rearranging adds noise to every energy. A molecule beside a gap, a step or an earlier loss may go much sooner. One that has made further bonds to the face or to its neighbours, which this layer leaves out, may go much later.", "These are calculated steps on ideal slabs, and no forecast of whether or where a film grows, even where the methods agree. A rule that we built on such steps called 22 of 50 published cases of selective deposition rightly (44%), where always saying “no selectivity” gets 25."], "binding": {"value": {"quantity": "adsorption energy, which is negative where it binds. With its sign turned it's the barrier to desorption, if none lies in the way of adsorption", "eV": {"r²SCAN+rVV10": -0.05, "optB88-vdW": -0.08, "rev-vdW-DF2": -0.05, "RPBE": 0.15}, "agreement": "The slab's 3 methods with dispersion agree on the sign, and span 0.03 eV, about a value near zero. RPBE, without dispersion, has the opposite sign to r²SCAN+rVV10."}, "held_by": "no bond or hydrogen bond, going by distances", "shortest_distances_Å": {"its H to the face's O": 2.5}, "states": {"the surface alone": {"bonded_neighbours_Å": {"O99": "Ru76 1.97, Ru95 1.97, Ru104 2.06", "H181": "C175 1.09"}, "bader_charges_e": {"O99": -0.88, "H181": 0.03}, "moments_muB": {"cell": -3.4, "O99": -0.03, "H181": 0.0}, "work_function_eV": 4.06, "cell's_moment_by_method_muB": {"r²SCAN+rVV10": 3.4, "rev-vdW-DF2": 0.0, "optB88-vdW": 0.5, "RPBE": 1.1}, "dipole_e_Å": 1.06}, "the free molecule": {"bonded_neighbours_Å": {"H199": "H200 0.74", "H200": "H199 0.74"}, "bader_charges_e": {"H199": 0.0, "H200": 0.0}, "homo_lumo_gap_eV": {"r²SCAN+rVV10": 10.91}}, "the bound molecule": {"bonded_neighbours_Å": {"O99": "Ru76 1.97, Ru95 1.97, Ru104 2.06", "H181": "C175 1.09", "H199": "H200 0.74", "H200": "H199 0.74"}, "bader_charges_e": {"O99": -0.89, "H181": 0.03, "H199": -0.04, "H200": 0.04, "sum over the atoms from the gas": 0.0}, "moments_muB": {"cell": -2.46, "O99": -0.03, "H181": 0.0, "H199": 0.0, "H200": 0.0}, "work_function_eV": 4.06, "dipole_e_Å": 1.05}}, "vibrations": {"method": "r²SCAN+rVV10, harmonic, with imaginary wavenumbers written as negative", "moving_atoms": "H2", "zero_point_energy_less_the_reactants_eV": 0.07, "wavenumbers_per_cm": [4376, 372, 290, 228, 164, 134]}, "positions_Å": "Ru76 1.59 9.34 12.62; Ru95 -0.33 7.43 12.63; O99 1.20 7.83 13.81; Ru104 2.60 6.40 13.27; C175 3.36 8.03 16.38; H181 2.82 8.71 15.73; H199 0.44 9.05 16.63; H200 0.47 9.02 15.89"}, "notes_on_the_binding": ["optB88-vdW's values are less sure, since the program warned of the surface alone and the bound molecule (unconfirmed state).", "In optB88-vdW the atoms' moments differ much from r²SCAN+rVV10's in the surface alone and the bound molecule.", "rev-vdW-DF2's values are less sure, since the program warned of the bound molecule (unconfirmed state).", "In rev-vdW-DF2 the atoms' moments differ much from r²SCAN+rVV10's in the surface alone and the bound molecule.", "RPBE's values are less sure, since the program warned of the surface alone and the bound molecule (unconfirmed state).", "In RPBE the atoms' moments differ much from r²SCAN+rVV10's in the surface alone and the bound molecule."], "reactions": [{"sort": "the group's replacement by the co-reactant", "equation": "C₆H₆N* + H₂ → aniline + H*", "reacting_bonds": {"where_the_path's_search_began": "at a Ru atom bonded to one N and four O, for the second molecule that was tried", "bonds_to_form": ["H200–N134"], "bonds_to_break": ["H199–H200"], "pairs_that_the_search_drew_together": ["H199–Ru89"], "bonds_free_to_break_or_stay": ["N134–Ru116"]}, "outcome": "One saddle was found on the path.", "doubts": ["Some of these results are doubtful; see the notes after them."], "values": [{"quantity": "barrier, from the bound molecule to the highest saddle", "eV": {"r²SCAN+rVV10": 0.43, "optB88-vdW": 0.59, "rev-vdW-DF2": 0.53, "RPBE": 0.73}, "agreement": "The slab's 3 methods with dispersion span 0.16 eV, or 37% of r²SCAN+rVV10's value."}, {"quantity": "energy of the highest saddle, from the reactants apart", "eV": {"r²SCAN+rVV10": 0.38, "optB88-vdW": 0.51, "rev-vdW-DF2": 0.48, "RPBE": 0.88}, "agreement": "The slab's 3 methods with dispersion agree on the sign, and span 0.13 eV, or 34% of r²SCAN+rVV10's value. RPBE, without dispersion, has the same sign as r²SCAN+rVV10."}, {"quantity": "reaction energy with all the products on the surface, from the reactants apart", "eV": {"r²SCAN+rVV10": -1.25, "optB88-vdW": -1.12, "rev-vdW-DF2": -1.08, "RPBE": -0.7}, "agreement": "The slab's 3 methods with dispersion agree on the sign, and span 0.17 eV, or 14% of r²SCAN+rVV10's value. RPBE, without dispersion, has the same sign as r²SCAN+rVV10."}, {"quantity": "reaction energy with the by-product in the gas, from the reactants apart", "eV": {"r²SCAN+rVV10": 0.75, "optB88-vdW": 0.92, "rev-vdW-DF2": 0.72, "RPBE": -0.47}, "agreement": "The slab's 3 methods with dispersion agree on the sign, and span 0.20 eV, or 27% of r²SCAN+rVV10's value. RPBE, without dispersion, has the opposite sign to r²SCAN+rVV10."}, {"quantity": "desorption energy of the by-product, which includes the surface's relaxation afterwards, with no barrier searched for", "eV": {"r²SCAN+rVV10": 2.01, "optB88-vdW": 2.04, "rev-vdW-DF2": 1.8, "RPBE": 0.22}, "agreement": "The slab's 3 methods with dispersion agree on the sign, and span 0.24 eV, or 12% of r²SCAN+rVV10's value. RPBE, without dispersion, has the same sign as r²SCAN+rVV10."}], "notes": ["optB88-vdW's values are less sure, since the program warned of the surface before the step, the path's end, the adsorbed complex and the surface after the step (unconfirmed state).", "In optB88-vdW the atoms' moments differ much from r²SCAN+rVV10's in the surface before the step, the saddle, the path's end, the adsorbed complex and the surface after the step.", "rev-vdW-DF2's values are less sure, since the program warned of the path's end, the adsorbed complex and the surface after the step (unconfirmed state).", "In rev-vdW-DF2 the atoms' moments differ much from r²SCAN+rVV10's in the surface before the step, the saddle, the path's end, the adsorbed complex and the surface after the step.", "RPBE's values are less sure, since the program warned of the surface before the step, the path's end, the adsorbed complex and the surface after the step (unconfirmed state).", "In RPBE the atoms' moments differ much from r²SCAN+rVV10's in the surface before the step, the saddle, the path's end, the adsorbed complex and the surface after the step."], "states": [{"state": "the path's start", "is": "a minimum", "energy_eV": 0.28, "lengths_Å": {"H200–N134": 2.43, "H199–H200": 0.84, "H199–Ru89": 1.72, "N134–Ru116": 1.94}, "other_bonds_since_the_reactants": "Ru89–H200 and O106–Ru119 formed"}, {"state": "the saddle", "is": "a saddle", "energy_eV": 0.38, "lengths_Å": {"H200–N134": 1.69, "H199–H200": 0.85, "H199–Ru89": 1.75, "N134–Ru116": 2.0}, "angles_deg": {"H199–H200–N134": 160, "Ru116–N134–H200": 83}, "imaginary_wavenumber_per_cm": 513, "bonded_neighbours_Å": {"Ru89": "H199 1.75, H200 1.90, O109 1.91, O111 1.96, O106 2.01, O115 2.14, N160 2.15", "Ru116": "O108 1.93, O109 1.94, O111 2.02, O77 2.09, N134 2.00, N186 2.12", "N134": "H141 1.02, C135 1.38, Ru116 2.00", "H199": "H200 0.85, Ru89 1.75", "H200": "H199 0.85, Ru89 1.90"}, "bader_charges_e": {"Ru89": 1.5, "Ru116": 1.7, "N134": -1.12, "H199": -0.1, "H200": 0.2}, "moments_muB": {"cell": -0.75, "Ru89": -0.18, "Ru116": -0.51, "N134": -0.08, "H199": 0.0, "H200": -0.01}, "work_function_eV": 4.11, "dipole_e_Å": 1.01, "other_bonds_since_the_reactants": "O106–Ru119 formed"}, {"state": "the path's end", "is": "a minimum", "energy_eV": -1.25, "lengths_Å": {"H200–N134": 1.02, "H199–H200": 3.62, "H199–Ru89": 1.54, "N134–Ru116": 2.19}, "bonded_neighbours_Å": {"Ru89": "H199 1.54, O109 1.87, O111 1.98, O106 1.99, N160 2.14", "Ru116": "O108 1.92, O109 1.95, O111 2.01, O77 2.06, N186 2.14, N134 2.19", "N134": "H200 1.02, H141 1.02, C135 1.43, Ru116 2.19", "H199": "Ru89 1.54", "H200": "N134 1.02"}, "bader_charges_e": {"Ru89": 1.41, "Ru116": 1.62, "N134": -1.09, "H199": -0.05, "H200": 0.41}, "moments_muB": {"cell": -2.64, "Ru89": -0.59, "Ru116": -0.3, "N134": 0.0, "H199": 0.0, "H200": 0.0}, "work_function_eV": 3.98, "dipole_e_Å": 1.12, "other_bonds_since_the_reactants": "O106–Ru119 formed"}, {"state": "the surface after the step", "is": "a minimum", "lengths_Å": {"H199–Ru89": 1.56}, "bonded_neighbours_Å": {"Ru89": "H199 1.56, O109 1.87, O106 1.98, O111 1.99, O115 2.39, N160 2.13", "Ru116": "O108 1.90, O109 1.94, O77 1.95, O111 1.97, N186 2.16", "H199": "Ru89 1.56"}, "bader_charges_e": {"Ru89": 1.41, "Ru116": 1.61, "H199": -0.08}, "moments_muB": {"cell": -0.91, "Ru89": -0.57, "Ru116": -0.47, "H199": 0.0}, "work_function_eV": 4.3, "cell's_moment_by_method_muB": {"r²SCAN+rVV10": 0.9, "rev-vdW-DF2": 0.6, "optB88-vdW": 0.7, "RPBE": 0.7}, "dipole_e_Å": 0.84, "other_bonds_since_the_reactants": "O106–Ru119 formed"}, {"state": "the leaving gas", "is": "a molecule of C₆H₇N", "lengths_Å": {"H200–N134": 1.01}, "bonded_neighbours_Å": {"N134": "H141 1.01, H200 1.01, C135 1.39", "H200": "N134 1.01"}, "bader_charges_e": {"N134": -1.15, "H200": 0.39}, "homo_lumo_gap_eV": {"r²SCAN+rVV10": 4.29}}], "vibrations_at_its_top": {"method": "r²SCAN+rVV10, harmonic, with imaginary wavenumbers written as negative", "moving_atoms": "C6H8N", "zero_point_energy_less_the_reactants_eV": 0.15, "wavenumbers_per_cm": [3466, 3228, 3185, 3168, 3151, 3135, 2810, 1619, 1599, 1517, 1501, 1474, 1409, 1371, 1300, 1268, 1194, 1174, 1107, 1044, 1009, 1000, 974, 950, 899, 888, 860, 825, 769, 697, 683, 641, 613, 599, 552, 502, 409, 349, 217, 167, 150, 88, 56, 44, -499]}, "positions_Å": {"the saddle": "O77 12.05 1.24 12.10; Ru89 9.40 2.51 13.81; O106 8.00 3.94 13.84; O108 13.52 2.89 13.99; O109 10.27 0.83 14.07; O111 10.91 3.76 13.76; O115 9.42 2.33 11.68; Ru116 11.82 1.98 14.04; N134 11.61 2.17 16.02; C135 11.75 3.17 16.96; C136 11.97 2.81 18.31; C137 11.92 3.76 19.31; C138 11.67 5.10 18.99; C139 11.52 5.47 17.66; C140 11.56 4.53 16.65; H141 11.73 1.26 16.45; H142 12.15 1.77 18.55; H143 12.07 3.46 20.34; H144 11.63 5.85 19.78; H145 11.37 6.50 17.39; H146 11.44 4.83 15.62; N160 7.54 1.52 14.25; N186 12.69 0.07 14.37; H199 9.26 2.90 15.51; H200 9.99 2.48 15.62", "the surface after the step": "O77 11.98 1.18 12.16; Ru89 9.41 2.56 13.98; O106 8.03 3.97 13.89; O108 13.52 2.89 13.99; O109 10.27 0.92 14.27; O111 10.96 3.79 13.82; O115 9.42 2.34 11.60; Ru116 11.83 2.03 13.91; N160 7.57 1.55 14.36; N186 12.70 0.11 14.38; H199 9.46 2.82 15.52"}, "notes_on_the_results": {"doubts": ["The single point of the path's start has a force of 0.12 eV/Å, where the run that made its structure had 0.01.", "The program warned of the electronic state or energy of the saddle (changed order).", "The program warned of the electronic state or energy of the surface after the step (changed order)."]}}], "rates": {"about": "Rates are by transition-state theory, from each named method's energies on r²SCAN+rVV10's structures, with a value for each temperature. The spread is the range of the methods' logarithms. rev-vdW-DF2 and optB88-vdW are close kin, so their agreement shows little. Gases are ideal, with their translation, rigid rotation, symmetry number and spin. Calculated vibrations are r²SCAN+rVV10's harmonic ones, of the whole molecule and of the surface's light atoms that it engages. A small imaginary one counts as real, and any under 50 cm⁻¹ is raised to that. Every site is taken to cover 0.2 nm², to match the calculated one, to ignore its neighbours and to trap each molecule that strikes it while it's empty. Desorption follows from that by detailed balance. “At once” marks a constant over kT/h, about 10¹³ s⁻¹, where this theory fails and no spread is given. A reaction's rate is how fast an unreacted site is converted for good, if that were its only reaction. A layer's group that leaves as a molecule counts as lost only once it's in the gas. The rate includes the wait for a molecule, so it can't exceed the collisions, and methods that all reach that limit may still differ on the barrier. Tunnelling, other conformers and a weakly bound molecule's free gliding are left out, so the spread isn't the whole error. These are single steps on an ideal face, and not rates of growth.", "celsius": [150, 250, 350, 450], "gas_pressure_Pa": 10, "log10_collisions_with_a_site_per_second": [5.3, 5.2, 5.2, 5.1], "the_whole_molecule": {"vibrations": "calculated", "entropy_of_adsorption_J_per_mol_K_at_250_C_and_1_bar": -84, "desorption": {"log10_rate_constant_per_second": {"r²SCAN+rVV10": ["at once", "at once", "at once", "at once"], "rev-vdW-DF2": ["at once", "at once", "at once", "at once"], "optB88-vdW": ["at once", "at once", "at once", "at once"]}}, "log10_share_of_sites_taken_if_it_did_not_react": {"r²SCAN+rVV10": [-8.6, -8.6, -8.5, -8.5], "rev-vdW-DF2": [-8.7, -8.6, -8.6, -8.5], "optB88-vdW": [-8.2, -8.3, -8.3, -8.3], "spread": [0.5, 0.3, 0.3, 0.2]}}, "reactions": [{"equation": "C₆H₆N* + H₂ → aniline + H*", "vibrations": "calculated", "over_its_transition_state_from_the_bound_molecule": {"log10_prefactor_per_second_at_250_C": 10.5, "arrhenius_activation_energy_eV_at_250_C": {"r²SCAN+rVV10": 0.44, "rev-vdW-DF2": 0.53, "optB88-vdW": 0.59}, "log10_rate_constant_per_second": {"r²SCAN+rVV10": [5.3, 6.3, 7.0, 7.5], "rev-vdW-DF2": [4.2, 5.4, 6.2, 6.8], "optB88-vdW": [3.5, 4.8, 5.7, 6.4], "spread": [1.8, 1.5, 1.3, 1.1]}}, "log10_reverse_rate_constant_per_second": {"r²SCAN+rVV10": [-4.7, -1.3, 1.1, 2.7], "rev-vdW-DF2": [-3.8, -0.6, 1.6, 3.2], "optB88-vdW": [-4.6, -1.2, 1.1, 2.8], "spread": [0.9, 0.7, 0.5, 0.5]}, "desorption_of_its_by_product": {"log10_prefactor_per_second_at_250_C": 18.3, "arrhenius_activation_energy_eV_at_250_C": {"r²SCAN+rVV10": 1.87, "rev-vdW-DF2": 1.66, "optB88-vdW": 1.9}, "log10_rate_constant_per_second": {"r²SCAN+rVV10": [-4.0, 0.3, 3.1, 5.2], "rev-vdW-DF2": [-1.6, 2.2, 4.8, 6.6], "optB88-vdW": [-4.4, -0.1, 2.9, 5.0], "spread": [2.8, 2.3, 1.9, 1.6]}}, "log10_chance_that_a_colliding_molecule_reacts_before_it_leaves": {"r²SCAN+rVV10": [-8.6, -7.5, -6.7, -6.2], "rev-vdW-DF2": [-9.7, -8.4, -7.5, -6.8], "optB88-vdW": [-10.3, -8.7, -7.7, -7.1], "spread": [1.7, 1.2, 1.0, 0.9]}, "log10_rate_per_site_per_second": {"r²SCAN+rVV10": [-4.1, -2.3, -1.5, -1.0], "rev-vdW-DF2": [-4.5, -3.2, -2.3, -1.7], "optB88-vdW": [-5.1, -3.5, -2.6, -1.9], "spread": [1.0, 1.2, 1.1, 0.9]}}]}, "notes_on_the_results": {"doubts": ["This is one patch of 1.6 nm², whose sites differ from each other and from other patches', and it has many forms of much the same energy. Its thickness and oxygen content were set, and not calculated. In r²SCAN+rVV10 some of its Ru have weak moments, which weren't checked against a measurement."]}, "run_times": ["a run of the DFT code that needed more memory, 13 runs (186 to 200 atoms): 1,273 to 15,532 s each on 16 vCPUs (AMD EPYC, Intel Xeon).", "r²SCAN+rVV10 relaxation, with the learned potential PET-MAD choosing the steps, 6 runs (186 to 200 atoms): 758 to 5,654 s each on 32 vCPUs (AMD EPYC, Intel Xeon).", "r²SCAN+rVV10 single point, with a search for lower electronic states, 9 runs (186 to 200 atoms): 3,044 to 11,024 s each on 16 vCPUs (AMD EPYC, Intel Xeon).", "r²SCAN+rVV10 relaxation of a molecule in the DFT code, with the learned potential PET-MAD choosing the steps, 2 runs (2 to 14 atoms): 13 to 48 s each on 8 vCPUs (AMD EPYC, Intel Xeon).", "r²SCAN+rVV10 single point of a molecule in the DFT code, with a search for lower electronic states, 2 runs (2 to 14 atoms): 18 to 55 s each on 8 vCPUs (AMD EPYC).", "search for the step's paths with the learned potential PET-MAD and D3(BJ) (200 atoms): 5,937 s on 32 vCPUs (AMD EPYC).", "r²SCAN+rVV10 search for saddles and their ends in the DFT code, with the learned potential PET-MAD choosing the steps (200 atoms): 6,208 s on 32 vCPUs (AMD EPYC).", "anneals by molecular dynamics, and relaxations with a learned potential, and not DFT (186 atoms): 77 s on one shared H100.", "rev-vdW-DF2 single point of a molecule in the DFT code, with a search for lower electronic states, 2 runs (2 to 14 atoms): 10 to 83 s each on 8 vCPUs (AMD EPYC, Intel Xeon).", "optB88-vdW single point of a molecule in the DFT code, with a search for lower electronic states, 2 runs (2 to 14 atoms): 10 to 84 s each on 8 vCPUs (AMD EPYC, Intel Xeon).", "RPBE single point of a molecule in the DFT code, with a search for lower electronic states, 2 runs (2 to 14 atoms): 6 to 57 s each on 8 vCPUs (AMD EPYC, Intel Xeon).", "rev-vdW-DF2 single point, with a search for lower electronic states (198 atoms): 1,623 s on 16 vCPUs (AMD EPYC).", "optB88-vdW single point, with a search for lower electronic states (198 atoms): 5,501 s on 16 vCPUs (Intel Xeon).", "RPBE single point, with a search for lower electronic states (198 atoms): 3,648 s on 16 vCPUs (Intel Xeon).", "rev-vdW-DF2 single points on 4 structures in the DFT code, with a search for lower electronic states (200 atoms): 16,713 s on 16 vCPUs (Intel Xeon).", "optB88-vdW single points on 4 structures in the DFT code, with a search for lower electronic states (200 atoms): 9,151 s on 16 vCPUs (Intel Xeon).", "RPBE single points on 4 structures in the DFT code, with a search for lower electronic states (200 atoms): 8,374 s on 16 vCPUs (Intel Xeon).", "r²SCAN+rVV10 force constants by finite differences in the DFT code, 7 runs (186 to 200 atoms): 879 to 16,645 s each on 32 vCPUs (AMD EPYC, Intel Xeon).", "r²SCAN+rVV10 force constants by finite differences in the DFT code, 2 runs (2 to 14 atoms): 25 to 470 s each on 8 vCPUs (AMD EPYC)."]}